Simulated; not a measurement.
{"material": "amorphous SiO₂/largely crystalline HfO₂ with an oxide layer of 50% Ca and 50% Pr", "family": "dipole layers between amorphous silica and largely crystalline hafnia", "design": {"dopant": "Pr", "codopant": "Ca", "share": 50}, "added_cations_1e14_per_cm2": {"Ca": 3.63, "Pr": 3.63}, "method": "Learned potentials made this structure. NEP89 quenched the two films, and PET-MAD relaxed them, and then, with every mass set to 25 u, melted the middle of the stack at 5000 K, held it at 3200 K for 4.5 ps, cooled it to 1400 K in 9 ps and then to 100 K, and relaxed it. r²SCAN in our DFT code at 500 eV (PAW, Γ point, dipole correction) then relaxed it for up to 12 steps, towards 0.12 eV/Å. Atoms tagged 0 stayed where the potentials put them, and those tagged 2 moved as one body. The undoped stacks' and crystalline oxides' values were calculated beforehand in our DFT code, with the same PAW files. A threshold shift is the vacuum step of a blank, which is the same stack with a layer of HfO₂, less this stack's. The learned potential is poor for open 4f shells, so it melted La in place of Pr, and only the DFT relaxation tells the two apart. There Pr is trivalent, with its 4f electrons held in the core, so their levels are left out of the gap.", "check_against_measurements": "This method missed its check: for six elements, differences between mean shifts were 0.32 V off, where 0.25 was allowed and predicting no change gives 0.44. That supports a large change's direction, and not its size. The other quantities are unchecked. No measured shift was compared for Ca. No measured shift was compared for Pr.", "limits": "There is no silicon channel, gate metal or fixed charge, and the layer was put at the interface by hand. The potentials have no explicit long-range electrostatics. PET-MAD's energies favour large dipoles more than r²SCAN's do, so it probably exaggerates differences between layers. The slab's free faces can set its gap. The melt's height is fixed by an assumed volume for each oxide, which the added thickness mostly repeats.", "note": "This is one small glass. Its step scatters from glass to glass by 0.6 to 1.2 V, depending on the layer, so only the mean of many is a prediction. A state's shares are as our DFT code divides it among the atoms, and another division would give other shares.", "caution": "Some of these results are doubtful; see the notes after them.", "zero_of_the_shifts": "The blank only adds HfO₂ to HfO₂, which should shift nothing, yet its vacuum step lies 0.26 ± 0.05 V from that of the stack with no layer, for an unknown cause. So the zero of these shifts is unsure by about that much, and those from the blank were mostly more negative than the measured ones.", "threshold_shift_of_all_cells_V": {"mean": -0.807, "standard_error": 0.086, "cells": 125, "mean_from_the_stack_with_no_layer": -0.549}, "r2SCAN": {"vacuum_step_hafnia_less_silica_eV": 0.667, "slab_gap_eV": 3.296, "highest_filled_state_shares": {"O": 0.95, "Si": 0.0, "Hf": 0.03, "Ca": 0.0, "Pr": 0.01}, "lowest_empty_state_shares": {"O": 0.69, "Si": 0.25, "Hf": 0.0, "Ca": 0.06, "Pr": 0.01}, "threshold_shift_V": -2.082, "largest_force_left_eV_per_angstrom": 0.102, "dopants": {"Ca": {"effective_coordination_number": 4.96, "oxygen_bond_angstrom": 2.356, "share_of_its_oxygens_on_Si": 0.56, "share_of_its_oxygens_on_Hf": 0.5}, "Pr": {"effective_coordination_number": 4.98, "oxygen_bond_angstrom": 2.363, "share_of_its_oxygens_on_Si": 0.5, "share_of_its_oxygens_on_Hf": 0.5}}, "Si_O_Si_bridges": 42, "oxygens_on_one_Si": 12, "O_O_bonds": 0}, "structure_from_the_learned_potentials": {"cell_angstrom": [10.5, 10.5, 29.0], "elements": "O O O O O Si Si O Si Si Si O Si Si O O O Si O Si Si O O Si Si Si O O O O O Si O O O O O O O O Si O O O Si O O O O O O O O Si O O O Si Si O Si Si Si O Si O Si O O O O O Hf O O O Hf O Hf O O O O O O O Hf O O O Hf Hf O O O O Hf O O O O O O Hf Hf O Hf O Hf O O Hf O O Hf Hf O O Hf O Hf O Hf O Hf O Hf O O Hf O Hf O O Hf O O O O O O O Hf Hf Ca O Pr O Pr O Ca Pr Ca O O O O O O Pr O Ca", "tags": "101011000000111100101101001100010011001110100001010111001011010010110110211222221212112212212221212111111112222111222112211211122212121221211211111111111111111111", "positions_angstrom": [[1.779, 9.801, 12.148], [6.463, 9.793, 5.328], [9.838, 4.225, 13.139], [7.145, 3.904, 5.709], [1.363, 4.013, 17.435], [9.535, 0.822, 9.155], [5.062, 9.721, 6.166], [4.737, 3.018, 6.252], [2.286, 0.317, 6.245], [1.471, 7.931, 7.514], [6.609, 5.971, 8.601], [3.157, 4.156, 7.982], [1.686, 7.192, 10.501], [8.726, 4.282, 11.985], [1.261, 7.995, 9.124], [3.233, 5.678, 16.359], [5.326, 6.929, 8.226], [5.747, 4.28, 6.443], [3.058, 7.832, 11.097], [3.699, 2.698, 7.441], [1.297, 0.468, 11.134], [5.321, 5.41, 12.42], [3.79, 0.089, 5.609], [2.762, 4.149, 16.519], [8.681, 3.822, 6.276], [6.807, 9.943, 8.595], [0.018, 10.474, 10.129], [4.555, 9.619, 12.161], [4.597, 8.189, 6.056], [6.177, 4.528, 7.994], [0.676, 4.201, 8.62], [3.651, 1.983, 10.174], [8.748, 3.639, 7.896], [8.982, 10.395, 5.388], [0.546, 7.044, 11.61], [6.677, 5.864, 10.189], [1.889, 9.407, 6.957], [8.011, 6.479, 7.88], [9.69, 2.28, 9.799], [7.833, 0.686, 9.12], [2.168, 4.388, 9.241], [4.516, 2.015, 8.66], [7.784, 2.894, 11.874], [9.978, 0.842, 7.605], [9.97, 1.032, 5.989], [5.452, 10.163, 7.705], [8.366, 7.775, 5.566], [2.618, 3.241, 10.272], [2.732, 6.909, 7.262], [2.651, 0.713, 10.19], [0.962, 0.732, 5.381], [2.895, 8.195, 13.805], [6.515, 2.313, 14.09], [3.102, 8.84, 12.364], [9.45, 2.54, 5.629], [2.49, 1.681, 7.119], [6.569, 7.896, 12.046], [7.912, 9.303, 5.907], [6.083, 9.424, 11.665], [6.288, 9.396, 10.016], [9.066, 6.73, 6.62], [6.488, 6.266, 11.816], [4.341, 6.862, 6.917], [4.889, 5.607, 6.012], [7.494, 1.61, 13.022], [9.337, 5.275, 5.939], [9.75, 3.75, 9.18], [6.932, 0.233, 12.227], [0.046, 7.358, 6.95], [2.274, 5.766, 9.971], [9.169, 4.601, 10.424], [7.828, 9.237, 7.54], [9.622, 9.369, 22.132], [1.491, 5.711, 19.464], [8.609, 8.167, 14.701], [0.235, 0.619, 21.853], [6.954, 7.618, 23.223], [5.802, 2.369, 23.662], [4.363, 2.367, 22.143], [2.994, 9.36, 23.605], [9.363, 9.331, 19.957], [0.55, 5.869, 23.668], [1.29, 0.678, 17.999], [5.803, 5.872, 23.662], [1.554, 2.483, 19.64], [6.584, 3.738, 17.825], [6.955, 4.12, 23.228], [2.993, 5.864, 23.616], [1.176, 7.668, 18.093], [0.236, 4.117, 21.856], [9.62, 2.369, 22.135], [2.782, 7.657, 19.507], [2.957, 0.617, 21.657], [5.483, 4.117, 21.847], [2.994, 2.359, 23.621], [6.835, 9.371, 19.676], [9.621, 5.869, 22.131], [4.096, 2.392, 20.042], [0.551, 2.366, 23.672], [6.638, 0.748, 17.928], [6.411, 7.538, 18.07], [9.869, 2.262, 16.106], [8.99, 7.451, 17.805], [5.392, 2.244, 18.469], [0.029, 5.888, 18.003], [6.817, 5.717, 19.735], [0.169, 9.472, 18.306], [5.484, 7.615, 21.837], [4.366, 5.865, 22.142], [2.96, 7.605, 21.657], [8.242, 2.373, 23.6], [7.836, 7.455, 19.578], [4.147, 9.32, 20.004], [3.986, 5.862, 19.906], [1.703, 7.614, 23.242], [1.701, 4.114, 23.248], [8.21, 4.119, 21.643], [9.367, 2.352, 19.888], [5.46, 9.407, 18.132], [8.21, 0.623, 21.643], [6.951, 0.62, 23.226], [9.361, 5.918, 19.923], [2.71, 0.643, 19.519], [8.242, 9.37, 23.593], [2.696, 4.14, 19.573], [6.8, 2.328, 19.944], [7.951, 0.584, 19.57], [2.958, 4.107, 21.664], [0.552, 9.367, 23.67], [4.367, 9.365, 22.134], [3.809, 8.088, 17.776], [1.703, 0.615, 23.244], [8.909, 1.225, 13.68], [0.238, 7.62, 21.848], [7.91, 4.098, 19.53], [5.803, 9.369, 23.656], [8.242, 5.873, 23.595], [1.637, 9.417, 19.783], [8.212, 7.617, 21.641], [4.113, 0.608, 18.052], [6.886, 5.76, 15.853], [5.481, 0.619, 21.841], [0.026, 2.324, 18.129], [7.545, 7.505, 16.279], [5.238, 5.69, 17.813], [0.946, 1.72, 12.05], [10.055, 6.793, 13.696], [0.141, 9.432, 16.251], [2.25, 7.809, 15.953], [6.498, 9.241, 16.258], [7.908, 3.788, 16.029], [8.66, 10.488, 15.719], [4.718, 3.519, 13.325], [9.255, 0.556, 18.016], [3.815, 3.635, 17.759], [2.75, 3.318, 15.125], [7.934, 5.664, 12.416], [4.836, 2.227, 11.217], [0.261, 6.198, 15.906], [0.577, 2.463, 14.147], [9.274, 4.188, 17.95], [6.578, 2.722, 9.865]]}, "structure_after_r2SCAN": {"cell_angstrom": [10.5, 10.5, 29.0], "elements": "O O O O O Si Si O Si Si Si O Si Si O O O Si O Si Si O O Si Si Si O O O O O Si O O O O O O O O Si O O O Si O O O O O O O O Si O O O Si Si O Si Si Si O Si O Si O O O O O Hf O O O Hf O Hf O O O O O O O Hf O O O Hf Hf O O O O Hf O O O O O O Hf Hf O Hf O Hf O O Hf O O Hf Hf O O Hf O Hf O Hf O Hf O Hf O O Hf O Hf O O Hf O O O O O O O Hf Hf Ca O Pr O Pr O Ca Pr Ca O O O O O O Pr O Ca", "tags": "101011000000111100101101001100010011001110100001010111001011010010110110211222221212112212212221212111111112222111222112211211122212121221211211111111111111111111", "positions_angstrom": [[1.82, 9.69, 12.019], [6.463, 9.793, 5.328], [9.824, 4.075, 13.039], [7.145, 3.904, 5.709], [1.535, 3.469, 16.891], [9.523, 0.793, 9.154], [5.062, 9.721, 6.166], [4.737, 3.018, 6.252], [2.286, 0.317, 6.245], [1.471, 7.931, 7.514], [6.609, 5.971, 8.601], [3.157, 4.156, 7.982], [1.788, 7.163, 10.423], [8.688, 4.184, 11.921], [1.27, 7.99, 9.104], [3.502, 5.154, 15.894], [5.326, 6.929, 8.226], [5.747, 4.28, 6.443], [3.182, 7.834, 10.903], [3.699, 2.698, 7.441], [1.323, 0.355, 11.021], [5.31, 5.272, 12.329], [3.79, 0.089, 5.609], [2.981, 3.653, 16.119], [8.681, 3.822, 6.276], [6.807, 9.943, 8.595], [0.002, 10.389, 10.065], [4.582, 9.635, 12.042], [4.597, 8.189, 6.056], [6.177, 4.528, 7.994], [0.676, 4.201, 8.62], [3.63, 1.909, 10.156], [8.748, 3.639, 7.896], [8.982, 10.395, 5.388], [0.67, 6.979, 11.522], [6.696, 5.809, 10.169], [1.889, 9.407, 6.957], [8.011, 6.479, 7.88], [9.74, 2.247, 9.777], [7.819, 0.689, 9.114], [2.172, 4.346, 9.239], [4.516, 2.015, 8.66], [7.768, 2.8, 11.769], [9.978, 0.842, 7.605], [9.97, 1.032, 5.989], [5.452, 10.163, 7.705], [8.366, 7.775, 5.566], [2.601, 3.17, 10.235], [2.732, 6.909, 7.262], [2.659, 0.622, 10.051], [0.962, 0.732, 5.381], [3.05, 8.031, 13.588], [6.663, 2.11, 14.002], [3.181, 8.785, 12.213], [9.45, 2.54, 5.629], [2.49, 1.681, 7.119], [6.508, 7.796, 12.014], [7.912, 9.303, 5.907], [6.097, 9.325, 11.592], [6.329, 9.266, 9.953], [9.066, 6.73, 6.62], [6.476, 6.171, 11.802], [4.341, 6.862, 6.917], [4.889, 5.607, 6.012], [7.59, 1.447, 12.873], [9.337, 5.275, 5.939], [9.761, 3.716, 9.168], [6.981, 0.111, 12.095], [0.046, 7.358, 6.95], [2.356, 5.734, 9.913], [9.153, 4.565, 10.388], [7.828, 9.237, 7.54], [9.844, 8.845, 21.689], [1.684, 5.116, 18.999], [8.651, 7.864, 14.343], [0.456, 0.095, 21.409], [7.175, 7.095, 22.78], [6.024, 1.845, 23.219], [4.584, 1.843, 21.699], [3.216, 8.837, 23.161], [9.562, 8.785, 19.506], [0.772, 5.346, 23.225], [1.499, 0.161, 17.561], [6.024, 5.348, 23.219], [1.769, 1.98, 19.188], [6.779, 3.257, 17.407], [7.176, 3.596, 22.785], [3.214, 5.34, 23.173], [1.361, 7.132, 17.73], [0.457, 3.594, 21.412], [9.841, 1.846, 21.692], [2.985, 7.156, 19.092], [3.178, 0.094, 21.214], [5.704, 3.593, 21.403], [3.215, 1.836, 23.178], [7.033, 8.879, 19.246], [9.842, 5.346, 21.688], [4.312, 1.87, 19.602], [0.772, 1.843, 23.229], [6.865, 0.261, 17.493], [6.575, 7.052, 17.661], [10.024, 1.747, 15.758], [9.155, 6.92, 17.34], [5.619, 1.739, 18.037], [0.212, 5.369, 17.603], [7.034, 5.216, 19.304], [0.383, 8.953, 17.877], [5.705, 7.092, 21.394], [4.587, 5.341, 21.698], [3.182, 7.081, 21.213], [8.463, 1.849, 23.157], [8.044, 6.965, 19.146], [4.347, 8.805, 19.561], [4.19, 5.351, 19.462], [1.924, 7.091, 22.798], [1.922, 3.59, 22.805], [8.432, 3.595, 21.2], [9.575, 1.829, 19.453], [5.647, 8.934, 17.714], [8.432, 0.099, 21.2], [7.172, 0.096, 22.782], [9.574, 5.424, 19.478], [2.919, 0.137, 19.08], [8.463, 8.846, 23.15], [2.936, 3.613, 19.178], [7.007, 1.822, 19.518], [8.156, 0.073, 19.14], [3.179, 3.583, 21.221], [0.773, 8.843, 23.226], [4.589, 8.842, 21.691], [3.993, 7.589, 17.355], [1.924, 0.091, 22.8], [9.03, 1.035, 13.407], [0.46, 7.096, 21.404], [8.114, 3.591, 19.104], [6.024, 8.845, 23.212], [8.464, 5.349, 23.152], [1.843, 8.915, 19.352], [8.434, 7.093, 21.197], [4.32, 0.112, 17.618], [7.049, 5.302, 15.398], [5.702, 0.095, 21.397], [0.233, 1.802, 17.725], [7.642, 7.058, 15.889], [5.447, 5.184, 17.433], [1.027, 1.635, 11.888], [10.197, 6.535, 13.529], [0.348, 8.836, 15.817], [2.472, 7.27, 15.624], [6.635, 8.807, 15.857], [8.069, 3.33, 15.62], [8.864, 10.054, 15.332], [4.839, 3.362, 13.323], [9.468, 0.016, 17.589], [4.015, 3.12, 17.329], [2.978, 2.854, 14.702], [7.927, 5.563, 12.367], [4.815, 2.141, 11.195], [0.541, 5.69, 15.506], [0.716, 2.387, 13.97], [9.477, 3.676, 17.528], [6.494, 2.779, 9.846]]}, "notes_on_the_results": {"known_limit": "Where our DFT code holds a lanthanide's 4f shell in the core, it uses pslibrary's PAW files with an added f projector. That projector was set by agreement with VASP, so a repeat in VASP isn't wholly independent. "}, "run_times": ["melt and quench of 2 cells with the learned potential PET-MAD, 64 runs (162 atoms): 2,072 to 5,404 s each on 4 vCPUs (AMD EPYC, Intel Xeon).", "r²SCAN relaxation in our DFT code, 126 runs (162 atoms): 146 to 1,388 s each on 16 vCPUs (AMD EPYC, Intel Xeon).", "HSE06 single point in our DFT code, 4 runs (162 atoms): 453 to 1,267 s each on 16 vCPUs (AMD EPYC, Intel Xeon)."]}